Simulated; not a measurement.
{"film": "amorphous SiOCN with 11% H", "gas": "H₂O", "bond": "Si–O", "reaction": "Si–O + H₂O → Si–OH + H–O", "method": "Plane-wave PAW DFT in VASP 6.6.1, at Γ, in fixed periodic cells with one molecule and no spin. The learned potential PET-MAD, with D3(BJ), proposed paths from each bond's roomiest sides, chose the bonds that DFT repeats, and chose the optimiser's steps. r²SCAN+rVV10 converged every minimum and saddle on its own forces at 400 eV, and relaxed down both sides of each saddle. Vibrations, and the energies that an outcome or a doubt quotes, are also at those settings. The other energies are single points at those structures, at 600 eV and with harder PAW datasets for most non-metals, in r²SCAN+rVV10, r²SCAN, rev-vdW-DF2 and PBE0-D3(BJ), of which the last three may prefer other structures. The top and the products were also tried as a triplet and with opposed spins, in r²SCAN+rVV10.", "cells": "The film is modelled by 5 periodic cells, with no surface, which were chosen from 12 for a low energy and a wide gap. Each was built from chosen groups, with no dangling bond, by Wooten, Winer and Weaire's bond switching on our own rough springs, at a chosen 2.25 g/cm³, so its chemistry is assumed, and a deposited film has more defects. The learned potential PET-MAD-S 1.6 then relaxed each, with or without a brief anneal, and kept whichever of 40 or more local disturbances lowered it, and r²SCAN+rVV10 relaxed it to zero stress. This record uses 3 of them, with their atoms relaxed again in VASP.", "atoms_in_a_cell": {"Si": 40, "O": 40, "N": 18, "C": 10, "H": 14}, "check_against_measurements": "These reactions missed our check against the literature, which is thin, and covers only H₂O and H₂ at Si–O, Ge–O, Si–Si and Si–N. With zero-point energies, r²SCAN+rVV10's lowest energies of reaction were 0.5 to 1.6 eV under four measured enthalpies, in silica, a sodium silicate and amorphous silicon, with one sign right. That mean error of 1.1 eV, or 530% of their size, misses both our first mark of 35% and the looser 0.3 eV that replaced it. Looking afterwards, we found each measured value between our lowest and typical ones, so these quickly made cells' most strained bonds are probably weaker than those that such measurements see. Only two of three measured orders were right, as H₂ came out harder to free from silicon than from its nitride. Two barriers met their mark of 25% on average, which says little: H₂'s release from silicon was 36% too high, and SiO₂'s typical barrier for H₂O matched a value that a model only extrapolates from the growth of cracks.", "known_errors": "In 14 such reactions of small molecules, all four functionals put the top too low against CCSD(T), by 0.16 to 0.23 eV on average (12 to 18%). So their agreement doesn't bound the error, and a rate may be 10³ to 10⁴ times too high at 25 °C, though tunnelling would raise the true one. Their energies of reaction were 0.03 to 0.05 eV off (4 to 8%). At 26 bonds in films, none of them a sulphide or selenide, our second DFT code agreed in r²SCAN+rVV10 to about 0.01 eV (1 to 2%). So did a 2×2×2 mesh, but for In₂O₃ and silicon's Si–Si, where it was 0.05 to 0.08 eV higher (3 to 13%). The search can miss the molecule's lowest pose near a bond, which leaves a barrier too low. The rest is by the learned potential. In a cell twice as wide, tops moved by 0.05 eV on average (3%) and products by 0.08 eV (13%), mostly down. The choice of random bonds leaves a typical value unsure by about 0.2 eV (11% of a top, and 27% of an energy of reaction), and a lowest value depends on these cells' few most strained bonds. In eight cases of silicon's compounds with no metal, a search with twice the effort moved no lowest or median top or energy of reaction by over 0.07 eV (7% of their mean size).", "definitions": "The molecule H–Y splits across one of the film's bonds M–X, to give M–Y and X–H. Here M is Si, X is O, and Y is the molecule's O. Energies over the free gas include the strain of making room in a cell of fixed volume, which a surface would spare, and which can outweigh the bonds' own energies in a dense film or for a large molecule. The molecule reacts alone, inside the film. A second molecule, a surface, a charge or a radical can lower the barrier greatly. Other reactions, as where H goes to an atom that isn't bonded to M, weren't searched, and may be easier or end lower. These products too may lie lower once they have moved further apart. The top is the path's highest saddle, and the barrier counts from the lowest minimum found before it, which is usually the intact molecule near the bond or bound to M. Its way through the film to that minimum isn't included, and may be the slower step. The potential also proposed other forms of the molecule and of the products near the path's two ends, and the ways between those and the path weren't followed. The energy of reaction is that of the products' lowest form found. Where the film relaxed lower once the gas was taken away, energies count from that. Rates are for one bond, by harmonic transition-state theory, with no tunnelling or back reaction. Only the molecule, M, X and X's own H vibrate, none more softly than 60 cm⁻¹. A prefactor goes with the barrier as given, and so holds the zero-point term. The rate at 1 bar is the rate once there times the chance that a molecule is there, in equilibrium with an ideal gas, and free energies have each gas at 1 bar. The film needn't last at these temperatures.", "search": "The cells have 240 such bonds. The potential searched 24 at random, and 24 more whose tops or products were their cell's lowest in a quicker look at the rest. At the random ones it found a saddle at 21 and products that didn't last at 3. Those counts aren't DFT's.", "summary_eV": {"the lowest top over the free gas": {"r²SCAN+rVV10": 0.23, "r²SCAN": 0.43, "rev-vdW-DF2": 0.36, "PBE0-D3(BJ)": 0.32}, "the barrier at the bond with the lowest top": {"r²SCAN+rVV10": 0.88, "r²SCAN": 0.9, "rev-vdW-DF2": 0.97, "PBE0-D3(BJ)": 0.92}, "the lowest energy of reaction": {"r²SCAN+rVV10": -1.16, "r²SCAN": -0.97, "rev-vdW-DF2": -0.85, "PBE0-D3(BJ)": -1.18}, "a typical top over the free gas": {"r²SCAN+rVV10": 1.45, "r²SCAN": 1.67, "rev-vdW-DF2": 1.47, "PBE0-D3(BJ)": 1.53, "note": "It's over 3 bonds. M and X stay bonded at 3 of them."}, "a typical barrier": {"r²SCAN+rVV10": 2.13, "r²SCAN": 2.15, "rev-vdW-DF2": 2.06, "PBE0-D3(BJ)": 2.13, "note": "It's over 3 bonds. M and X stay bonded at 3 of them."}, "a typical energy of reaction": {"r²SCAN+rVV10": 0.92, "r²SCAN": 1.15, "rev-vdW-DF2": 0.98, "PBE0-D3(BJ)": 0.99, "note": "It's over 3 bonds. M and X stay bonded at 3 of them."}}, "methods_agree_on": {"the sign of the lowest energy of reaction": true, "the sign of a typical energy of reaction": true, "the order of the bonds' tops": true, "the order of their energies of reaction": true}, "bonds": [{"cell": 1, "atoms_M_and_X": [3, 61], "chosen_for": "being typical", "outcome": "The path has one saddle. The barrier counts from another minimum of the molecule's, which lies 0.17 eV under the path's start. That minimum was found close by in another search, which may not be among these runs. M and X stay bonded in the products.", "over_the_free_gas_and_the_bare_film_eV": {"before the top": {"r²SCAN+rVV10": -0.71, "r²SCAN": -0.52, "rev-vdW-DF2": -0.67, "PBE0-D3(BJ)": -0.65}, "top": {"r²SCAN+rVV10": 1.61, "r²SCAN": 1.82, "rev-vdW-DF2": 1.61, "PBE0-D3(BJ)": 1.68}, "products": {"r²SCAN+rVV10": 0.93, "r²SCAN": 1.16, "rev-vdW-DF2": 1.01, "PBE0-D3(BJ)": 0.98}}, "barrier_eV": {"r²SCAN+rVV10": 2.31, "r²SCAN": 2.34, "rev-vdW-DF2": 2.28, "PBE0-D3(BJ)": 2.33}, "r²SCAN+rVV10": {"zero-point_energies_to_add_eV": {"before the top": 0.08, "top": 0.02, "products": 0.12}, "top's_imaginary_wavenumber_with_the_rest_of_the_film_held_per_cm": 581, "bare_film": {"M's_neighbours_Å": "O 1.62, O 1.62, O 1.63, N 1.73", "X's_neighbours_Å": "Si 1.62, Si 1.64", "angles_at_X_from_M_degrees": [120], "distances_Å": {"M–X": 1.62}, "Bader_charges": {"M": 3.21, "X": -1.64}, "gap_at_Γ_eV": {"r²SCAN+rVV10": 4.89, "PBE0-D3(BJ)": 6.67}}, "before the top": {"distances_Å": {"M–X": 1.62, "M–Y": 6.5, "Y–H": 0.97, "X–H": 5.63}, "Bader_charges": {"M": 3.21, "X": -1.64, "Y": -1.28, "H": 0.64}, "Y's_neighbours_Å": "H 0.97, H 0.97", "gap_at_Γ_eV": {"r²SCAN+rVV10": 4.94, "PBE0-D3(BJ)": 6.73}}, "top": {"distances_Å": {"M–X": 1.76, "M–Y": 1.89, "Y–H": 1.39, "X–H": 1.09}, "Bader_charges": {"M": 3.22, "X": -1.57, "Y": -1.35, "H": 0.67}, "gap_at_Γ_eV": {"r²SCAN+rVV10": 4.83, "PBE0-D3(BJ)": 6.6}}, "products": {"distances_Å": {"M–X": 1.82, "M–Y": 1.69, "Y–H": 3.32, "X–H": 0.99}, "Bader_charges": {"M": 3.22, "X": -1.53, "Y": -1.41, "H": 0.67}, "Y's_neighbours_Å": "H 0.97, Si 1.69", "gap_at_Γ_eV": {"r²SCAN+rVV10": 4.82, "PBE0-D3(BJ)": 6.62}}, "atoms_about_M_at_the_top_Å": "Si(M) 0.00 0.00 0.00; O -1.58 0.40 -0.16; O 0.88 -1.38 -0.24; O(X) 0.52 1.22 1.16; N 0.67 0.86 -1.49; O(Y) -0.33 -0.76 1.70; H(H) 0.23 0.49 1.92; H 0.17 -1.56 1.90; Si 2.37 -1.60 0.40; Si 0.03 2.84 1.09; O 2.54 -0.52 1.63; Si 1.83 2.13 -1.33; H -1.72 -0.83 2.45; N -1.71 2.88 0.87; C 1.07 3.46 -0.28; N -2.60 -0.62 2.96; O -0.83 1.26 3.81; N 0.47 3.47 2.61", "rates": {"25 °C": {"log10_prefactor_per_s": 12.6, "log10_rate_once_there_per_s": -26.5, "log10_rate_at_1_bar_per_s": -26.5, "its_range_over_the_methods": [-27.1, -26.0], "free_energy_of_reaction_eV": 1.5}, "400 °C": {"log10_prefactor_per_s": 11.7, "log10_rate_once_there_per_s": -5.6, "log10_rate_at_1_bar_per_s": -7.5, "its_range_over_the_methods": [-9.1, -7.5], "free_energy_of_reaction_eV": 2.13}, "900 °C": {"log10_prefactor_per_s": 11.5, "log10_rate_once_there_per_s": 1.5, "log10_rate_at_1_bar_per_s": -2.2, "its_range_over_the_methods": [-3.1, -2.2], "free_energy_of_reaction_eV": 2.92}}}}, {"cell": 1, "atoms_M_and_X": [23, 46], "chosen_for": "a low top", "outcome": "The path has one saddle. M and X stay bonded in the products.", "over_the_free_gas_and_the_bare_film_eV": {"before the top": {"r²SCAN+rVV10": -0.31, "r²SCAN": -0.09, "rev-vdW-DF2": -0.18, "PBE0-D3(BJ)": -0.23}, "top": {"r²SCAN+rVV10": 0.36, "r²SCAN": 0.57, "rev-vdW-DF2": 0.47, "PBE0-D3(BJ)": 0.43}, "products": {"r²SCAN+rVV10": 0.21, "r²SCAN": 0.42, "rev-vdW-DF2": 0.36, "PBE0-D3(BJ)": 0.28}}, "barrier_eV": {"r²SCAN+rVV10": 0.66, "r²SCAN": 0.66, "rev-vdW-DF2": 0.65, "PBE0-D3(BJ)": 0.66}, "r²SCAN+rVV10": {"zero-point_energies_to_add_eV": {"before the top": 0.11, "top": 0.01, "products": 0.11}, "top's_imaginary_wavenumber_with_the_rest_of_the_film_held_per_cm": 626, "bare_film": {"M's_neighbours_Å": "O 1.64, O 1.68, C 1.87, C 1.92", "X's_neighbours_Å": "Si 1.68, Si 1.69", "angles_at_X_from_M_degrees": [133], "distances_Å": {"M–X": 1.68}, "Bader_charges": {"M": 3.0, "X": -1.64}, "gap_at_Γ_eV": {"r²SCAN+rVV10": 4.89, "PBE0-D3(BJ)": 6.67}}, "before the top": {"distances_Å": {"M–X": 1.7, "M–Y": 1.98, "Y–H": 0.97, "X–H": 2.71}, "Bader_charges": {"M": 3.03, "X": -1.64, "Y": -1.37, "H": 0.65}, "Y's_neighbours_Å": "H 0.97, H 1.02, Si 1.98", "gap_at_Γ_eV": {"r²SCAN+rVV10": 4.9, "PBE0-D3(BJ)": 6.68}}, "top": {"distances_Å": {"M–X": 1.91, "M–Y": 1.82, "Y–H": 1.32, "X–H": 1.11}, "Bader_charges": {"M": 3.01, "X": -1.56, "Y": -1.42, "H": 0.65}, "gap_at_Γ_eV": {"r²SCAN+rVV10": 4.9, "PBE0-D3(BJ)": 6.69}}, "products": {"distances_Å": {"M–X": 2.11, "M–Y": 1.71, "Y–H": 1.87, "X–H": 0.97}, "Bader_charges": {"M": 3.01, "X": -1.5, "Y": -1.47, "H": 0.65}, "Y's_neighbours_Å": "H 0.98, Si 1.71", "gap_at_Γ_eV": {"r²SCAN+rVV10": 4.89, "PBE0-D3(BJ)": 6.67}}, "atoms_about_M_at_the_top_Å": "Si(M) 0.00 0.00 0.00; O 1.43 0.63 -0.70; O(Y) -1.36 -1.17 0.33; C -0.95 1.62 -0.31; O(X) -0.18 -1.12 -1.54; C 0.78 -0.41 1.72; H(H) -0.98 -1.53 -0.88; H -2.27 -0.77 0.30; H 1.82 -0.69 1.52; H 0.28 -1.30 2.12; Si -0.85 2.52 1.33; O 1.44 -2.66 -0.17; Si 2.36 0.39 -1.98; Si 0.49 -1.46 -3.04; N 1.25 0.05 -3.35; N -3.72 0.25 0.04; H -2.68 -2.37 -1.79; O -0.78 -2.05 -3.86; C 1.77 -2.85 -2.98; C -2.40 -3.42 -1.92; O -3.11 -3.43 0.88; Si -2.15 -4.20 -0.18", "rates": {"25 °C": {"log10_prefactor_per_s": 14.3, "log10_rate_once_there_per_s": 3.1, "log10_rate_at_1_bar_per_s": -1.2, "its_range_over_the_methods": [-4.8, -1.2], "free_energy_of_reaction_eV": 0.78}, "400 °C": {"log10_prefactor_per_s": 13.5, "log10_rate_once_there_per_s": 8.6, "log10_rate_at_1_bar_per_s": 1.9, "its_range_over_the_methods": [0.4, 1.9], "free_energy_of_reaction_eV": 1.4}, "900 °C": {"log10_prefactor_per_s": 13.3, "log10_rate_once_there_per_s": 10.4, "log10_rate_at_1_bar_per_s": 3.2, "its_range_over_the_methods": [2.3, 3.2], "free_energy_of_reaction_eV": 2.2}}}}, {"cell": 2, "atoms_M_and_X": [2, 62], "chosen_for": "a low top", "outcome": "The path has one saddle. The barrier counts from another minimum of the molecule's, which lies 0.45 eV under the path's start.", "over_the_free_gas_and_the_bare_film_eV": {"before the top": {"r²SCAN+rVV10": -0.65, "r²SCAN": -0.46, "rev-vdW-DF2": -0.61, "PBE0-D3(BJ)": -0.6}, "top": {"r²SCAN+rVV10": 0.23, "r²SCAN": 0.43, "rev-vdW-DF2": 0.36, "PBE0-D3(BJ)": 0.32}, "products": {"r²SCAN+rVV10": -0.94, "r²SCAN": -0.73, "rev-vdW-DF2": -0.71, "PBE0-D3(BJ)": -0.83}}, "barrier_eV": {"r²SCAN+rVV10": 0.88, "r²SCAN": 0.9, "rev-vdW-DF2": 0.97, "PBE0-D3(BJ)": 0.92}, "r²SCAN+rVV10": {"zero-point_energies_to_add_eV": {"before the top": 0.08, "top": 0.01, "products": 0.11}, "top's_imaginary_wavenumber_with_the_rest_of_the_film_held_per_cm": 713, "bare_film": {"M's_neighbours_Å": "O 1.62, O 1.65, N 1.69, N 1.75", "X's_neighbours_Å": "Si 1.62, Si 1.65", "angles_at_X_from_M_degrees": [134], "distances_Å": {"M–X": 1.65}, "Bader_charges": {"M": 3.18, "X": -1.63}, "gap_at_Γ_eV": {"r²SCAN+rVV10": 4.34, "PBE0-D3(BJ)": 6.04}}, "before the top": {"distances_Å": {"M–X": 1.65, "M–Y": 3.65, "Y–H": 0.97, "X–H": 2.55}, "Bader_charges": {"M": 3.18, "X": -1.63, "Y": -1.25, "H": 0.62}, "Y's_neighbours_Å": "H 0.97, H 0.97", "gap_at_Γ_eV": {"r²SCAN+rVV10": 4.33, "PBE0-D3(BJ)": 6.02}}, "top": {"distances_Å": {"M–X": 1.98, "M–Y": 1.83, "Y–H": 1.17, "X–H": 1.26}, "Bader_charges": {"M": 3.18, "X": -1.53, "Y": -1.41, "H": 0.64}, "gap_at_Γ_eV": {"r²SCAN+rVV10": 4.5, "PBE0-D3(BJ)": 6.2}}, "products": {"distances_Å": {"M–X": 2.66, "M–Y": 1.65, "Y–H": 3.17, "X–H": 0.97}, "Bader_charges": {"M": 3.19, "X": -1.49, "Y": -1.48, "H": 0.68}, "Y's_neighbours_Å": "H 0.97, Si 1.65", "gap_at_Γ_eV": {"r²SCAN+rVV10": 4.46, "PBE0-D3(BJ)": 6.14}}, "atoms_about_M_at_the_top_Å": "Si(M) 0.00 0.00 0.00; O -1.60 0.25 -0.24; N 0.79 0.30 1.47; N 0.59 1.19 -1.18; O(Y) 1.00 -1.36 -0.70; O(X) -0.58 -1.70 0.85; H(H) 0.35 -1.97 0.05; H 1.13 1.25 1.60; H 0.86 -1.60 -1.64; Si 2.13 0.78 -1.91; Si -1.86 -2.48 0.24; Si 1.45 -0.71 2.71; O -1.50 -2.62 -1.34; O -0.70 -0.90 -3.12; H 3.42 -0.54 -0.27; O 1.77 -0.29 -3.13; H 2.84 -2.28 1.37; O -3.41 -1.92 0.21; O 0.45 -1.74 3.50; O -1.99 -3.84 1.11", "rates": {"25 °C": {"log10_prefactor_per_s": 12.8, "log10_rate_once_there_per_s": -2.1, "log10_rate_at_1_bar_per_s": -2.1, "its_range_over_the_methods": [-3.6, -2.1], "free_energy_of_reaction_eV": -0.38}, "400 °C": {"log10_prefactor_per_s": 11.8, "log10_rate_once_there_per_s": 5.2, "log10_rate_at_1_bar_per_s": 2.9, "its_range_over_the_methods": [1.4, 2.9], "free_energy_of_reaction_eV": 0.23}, "900 °C": {"log10_prefactor_per_s": 11.5, "log10_rate_once_there_per_s": 7.7, "log10_rate_at_1_bar_per_s": 3.8, "its_range_over_the_methods": [2.9, 3.8], "free_energy_of_reaction_eV": 0.99}}}}, {"cell": 2, "atoms_M_and_X": [20, 76], "chosen_for": "being typical", "outcome": "The path has one saddle. The barrier counts from another minimum of the molecule's, which lies 0.71 eV under the path's start. M and X stay bonded in the products.", "over_the_free_gas_and_the_bare_film_eV": {"before the top": {"r²SCAN+rVV10": -0.51, "r²SCAN": -0.31, "rev-vdW-DF2": -0.38, "PBE0-D3(BJ)": -0.42}, "top": {"r²SCAN+rVV10": 1.48, "r²SCAN": 1.7, "rev-vdW-DF2": 1.47, "PBE0-D3(BJ)": 1.58}, "products": {"r²SCAN+rVV10": 0.97, "r²SCAN": 1.19, "rev-vdW-DF2": 1.0, "PBE0-D3(BJ)": 1.06}}, "barrier_eV": {"r²SCAN+rVV10": 2.0, "r²SCAN": 2.01, "rev-vdW-DF2": 1.85, "PBE0-D3(BJ)": 2.0}, "r²SCAN+rVV10": {"zero-point_energies_to_add_eV": {"before the top": 0.08, "top": 0.01, "products": 0.12}, "top's_imaginary_wavenumber_with_the_rest_of_the_film_held_per_cm": 950, "bare_film": {"M's_neighbours_Å": "O 1.62, O 1.66, N 1.76, C 1.87", "X's_neighbours_Å": "Si 1.64, Si 1.66", "angles_at_X_from_M_degrees": [120], "distances_Å": {"M–X": 1.66}, "Bader_charges": {"M": 3.07, "X": -1.63}, "gap_at_Γ_eV": {"r²SCAN+rVV10": 4.34, "PBE0-D3(BJ)": 6.04}}, "before the top": {"distances_Å": {"M–X": 1.66, "M–Y": 4.16, "Y–H": 0.97, "X–H": 4.04}, "Bader_charges": {"M": 3.07, "X": -1.63, "Y": -1.27, "H": 0.61}, "Y's_neighbours_Å": "H 0.97, H 0.97", "gap_at_Γ_eV": {"r²SCAN+rVV10": 4.39, "PBE0-D3(BJ)": 6.08}}, "top": {"distances_Å": {"M–X": 1.83, "M–Y": 1.79, "Y–H": 1.33, "X–H": 1.13}, "Bader_charges": {"M": 3.1, "X": -1.55, "Y": -1.42, "H": 0.65}, "gap_at_Γ_eV": {"r²SCAN+rVV10": 4.42, "PBE0-D3(BJ)": 6.16}}, "products": {"distances_Å": {"M–X": 1.91, "M–Y": 1.68, "Y–H": 2.53, "X–H": 0.97}, "Bader_charges": {"M": 3.11, "X": -1.5, "Y": -1.45, "H": 0.66}, "Y's_neighbours_Å": "H 0.97, Si 1.68", "gap_at_Γ_eV": {"r²SCAN+rVV10": 4.4, "PBE0-D3(BJ)": 6.15}}, "atoms_about_M_at_the_top_Å": "Si(M) 0.00 0.00 0.00; O -0.07 -1.23 -1.14; O(Y) 0.26 0.97 1.48; N 1.07 1.04 -1.05; O(X) 1.09 -1.05 1.04; C -1.80 -0.21 0.55; H(H) 1.04 -0.10 1.65; H 0.61 1.87 1.43; H -2.03 -1.28 0.50; H -1.87 0.14 1.58; Si 2.42 -1.80 0.30; C 3.27 -0.60 -0.78; H 2.20 0.80 2.61; C 1.86 -3.31 -0.74; C 2.93 1.47 2.16; O 1.10 3.63 1.88; O 3.48 -1.90 1.56", "rates": {"25 °C": {"log10_prefactor_per_s": 13.1, "log10_rate_once_there_per_s": -20.6, "log10_rate_at_1_bar_per_s": -20.8, "its_range_over_the_methods": [-23.8, -19.8], "free_energy_of_reaction_eV": 1.54}, "400 °C": {"log10_prefactor_per_s": 12.2, "log10_rate_once_there_per_s": -2.8, "log10_rate_at_1_bar_per_s": -6.4, "its_range_over_the_methods": [-8.0, -6.3], "free_energy_of_reaction_eV": 2.16}, "900 °C": {"log10_prefactor_per_s": 11.8, "log10_rate_once_there_per_s": 3.3, "log10_rate_at_1_bar_per_s": -1.5, "its_range_over_the_methods": [-2.4, -1.4], "free_energy_of_reaction_eV": 2.95}}}}, {"cell": 3, "atoms_M_and_X": [34, 59], "chosen_for": "being typical", "outcome": "The path has one saddle. M and X stay bonded in the products.", "over_the_free_gas_and_the_bare_film_eV": {"before the top": {"r²SCAN+rVV10": -0.8, "r²SCAN": -0.59, "rev-vdW-DF2": -0.73, "PBE0-D3(BJ)": -0.74}, "top": {"r²SCAN+rVV10": 1.27, "r²SCAN": 1.5, "rev-vdW-DF2": 1.32, "PBE0-D3(BJ)": 1.33}, "products": {"r²SCAN+rVV10": 0.87, "r²SCAN": 1.1, "rev-vdW-DF2": 0.94, "PBE0-D3(BJ)": 0.94}}, "barrier_eV": {"r²SCAN+rVV10": 2.07, "r²SCAN": 2.09, "rev-vdW-DF2": 2.05, "PBE0-D3(BJ)": 2.07}, "r²SCAN+rVV10": {"zero-point_energies_to_add_eV": {"before the top": 0.09, "top": -0.01, "products": 0.12}, "top's_imaginary_wavenumber_with_the_rest_of_the_film_held_per_cm": 1046, "bare_film": {"M's_neighbours_Å": "O 1.63, O 1.66, N 1.72, C 1.99", "X's_neighbours_Å": "Si 1.63, Si 1.65", "angles_at_X_from_M_degrees": [126], "distances_Å": {"M–X": 1.63}, "Bader_charges": {"M": 3.05, "X": -1.64}, "gap_at_Γ_eV": {"r²SCAN+rVV10": 4.68, "PBE0-D3(BJ)": 6.46}}, "before the top": {"distances_Å": {"M–X": 1.63, "M–Y": 4.08, "Y–H": 0.98, "X–H": 3.0}, "Bader_charges": {"M": 3.05, "X": -1.64, "Y": -1.27, "H": 0.64}, "Y's_neighbours_Å": "H 0.97, H 0.98", "gap_at_Γ_eV": {"r²SCAN+rVV10": 4.72, "PBE0-D3(BJ)": 6.5}}, "top": {"distances_Å": {"M–X": 1.84, "M–Y": 1.8, "Y–H": 1.2, "X–H": 1.24}, "Bader_charges": {"M": 3.08, "X": -1.57, "Y": -1.38, "H": 0.66}, "gap_at_Γ_eV": {"r²SCAN+rVV10": 4.63, "PBE0-D3(BJ)": 6.44}}, "products": {"distances_Å": {"M–X": 1.93, "M–Y": 1.69, "Y–H": 1.83, "X–H": 0.99}, "Bader_charges": {"M": 3.08, "X": -1.55, "Y": -1.43, "H": 0.7}, "Y's_neighbours_Å": "H 0.96, Si 1.69", "gap_at_Γ_eV": {"r²SCAN+rVV10": 4.47, "PBE0-D3(BJ)": 6.28}}, "atoms_about_M_at_the_top_Å": "Si(M) 0.00 0.00 0.00; O -0.51 0.46 1.52; N 1.61 0.07 0.62; O(Y) 0.11 -1.75 -0.40; O(X) -1.72 -0.61 -0.22; H(H) -1.08 -1.66 -0.30; C -0.06 1.02 -1.77; H 1.65 0.50 1.54; H 0.71 -2.30 0.13; Si -2.86 -0.11 -1.31; N -2.96 1.58 -1.03; H 0.56 -2.16 -2.76; C -2.30 -0.86 -2.94; O -2.42 -3.03 -0.94; O -3.11 -2.44 1.37; Si -3.75 -2.43 -0.09; N -4.26 -1.02 -0.94; Si -2.54 -2.83 -2.59", "rates": {"25 °C": {"log10_prefactor_per_s": 13.7, "log10_rate_once_there_per_s": -21.3, "log10_rate_at_1_bar_per_s": -21.3, "its_range_over_the_methods": [-21.7, -21.0], "free_energy_of_reaction_eV": 1.44}, "400 °C": {"log10_prefactor_per_s": 12.7, "log10_rate_once_there_per_s": -2.8, "log10_rate_at_1_bar_per_s": -4.5, "its_range_over_the_methods": [-6.2, -4.5], "free_energy_of_reaction_eV": 2.07}, "900 °C": {"log10_prefactor_per_s": 12.3, "log10_rate_once_there_per_s": 3.4, "log10_rate_at_1_bar_per_s": -0.3, "its_range_over_the_methods": [-1.3, -0.3], "free_energy_of_reaction_eV": 2.86}}}}, {"cell": 3, "atoms_M_and_X": [36, 69], "chosen_for": "low products", "outcome": "The path has one saddle. The barrier counts from another minimum of the molecule's, which lies 0.67 eV under the path's start.", "over_the_free_gas_and_the_bare_film_eV": {"before the top": {"r²SCAN+rVV10": -0.61, "r²SCAN": -0.43, "rev-vdW-DF2": -0.58, "PBE0-D3(BJ)": -0.58}, "top": {"r²SCAN+rVV10": 0.99, "r²SCAN": 1.21, "rev-vdW-DF2": 1.08, "PBE0-D3(BJ)": 1.07}, "products": {"r²SCAN+rVV10": -1.16, "r²SCAN": -0.97, "rev-vdW-DF2": -0.85, "PBE0-D3(BJ)": -1.18}}, "barrier_eV": {"r²SCAN+rVV10": 1.6, "r²SCAN": 1.64, "rev-vdW-DF2": 1.66, "PBE0-D3(BJ)": 1.65}, "r²SCAN+rVV10": {"zero-point_energies_to_add_eV": {"before the top": 0.07, "top": 0.02, "products": 0.12}, "top's_imaginary_wavenumber_with_the_rest_of_the_film_held_per_cm": 687, "bare_film": {"M's_neighbours_Å": "O 1.64, O 1.66, O 1.67, C 1.98", "X's_neighbours_Å": "Si 1.66, Si 1.67", "angles_at_X_from_M_degrees": [172], "distances_Å": {"M–X": 1.67}, "Bader_charges": {"M": 3.09, "X": -1.64}, "gap_at_Γ_eV": {"r²SCAN+rVV10": 4.68, "PBE0-D3(BJ)": 6.46}}, "before the top": {"distances_Å": {"M–X": 1.67, "M–Y": 4.41, "Y–H": 0.97, "X–H": 3.68}, "Bader_charges": {"M": 3.09, "X": -1.63, "Y": -1.23, "H": 0.62}, "Y's_neighbours_Å": "H 0.97, H 0.97", "gap_at_Γ_eV": {"r²SCAN+rVV10": 4.61, "PBE0-D3(BJ)": 6.41}}, "top": {"distances_Å": {"M–X": 2.11, "M–Y": 1.78, "Y–H": 1.14, "X–H": 1.29}, "Bader_charges": {"M": 3.08, "X": -1.53, "Y": -1.41, "H": 0.65}, "gap_at_Γ_eV": {"r²SCAN+rVV10": 4.66, "PBE0-D3(BJ)": 6.43}}, "products": {"distances_Å": {"M–X": 3.54, "M–Y": 1.62, "Y–H": 1.67, "X–H": 0.98}, "Bader_charges": {"M": 3.1, "X": -1.49, "Y": -1.49, "H": 0.68}, "Y's_neighbours_Å": "H 0.99, Si 1.62", "gap_at_Γ_eV": {"r²SCAN+rVV10": 4.84, "PBE0-D3(BJ)": 6.6}}, "atoms_about_M_at_the_top_Å": "Si(M) 0.00 0.00 0.00; O -1.55 0.48 0.36; O 0.52 1.59 0.01; O(Y) 1.65 -0.60 0.29; C -0.11 -1.33 -1.47; H(H) 1.25 -0.98 1.28; O(X) 0.11 -0.93 1.89; H 1.94 -1.30 -0.34; H -0.08 -2.26 -0.86; H -1.10 -1.36 -1.92; Si -2.69 1.15 -0.57; O 2.13 1.51 2.02; O -2.70 -1.07 2.22; O 2.57 -1.89 -1.92; Si 0.05 -1.88 3.24; N 3.38 -0.90 2.19; O 1.52 -2.68 3.21; N -1.21 -3.06 3.26; Si 2.92 -1.91 3.48", "rates": {"25 °C": {"log10_prefactor_per_s": 12.3, "log10_rate_once_there_per_s": -14.7, "log10_rate_at_1_bar_per_s": -14.7, "its_range_over_the_methods": [-15.9, -14.7], "free_energy_of_reaction_eV": -0.58}, "400 °C": {"log10_prefactor_per_s": 11.5, "log10_rate_once_there_per_s": -0.5, "log10_rate_at_1_bar_per_s": -2.9, "its_range_over_the_methods": [-4.6, -2.9], "free_energy_of_reaction_eV": 0.06}, "900 °C": {"log10_prefactor_per_s": 11.1, "log10_rate_once_there_per_s": 4.3, "log10_rate_at_1_bar_per_s": 0.4, "its_range_over_the_methods": [-0.5, 0.4], "free_energy_of_reaction_eV": 0.87}}}}], "run_times": ["r²SCAN+rVV10 relaxation of the film alone, in VASP, 3 runs (122 atoms): 182 to 243 s each on 16 vCPUs (AMD EPYC, Intel Xeon).", "a search for the reaction's paths with the learned potential PET-MAD and D3(BJ), 3 runs (125 atoms): 4,350 to 6,992 s each on 8 vCPUs (AMD EPYC).", "r²SCAN+rVV10 search for the saddle and its two sides, in VASP, with the learned potential PET-MAD choosing the steps, 6 runs (125 atoms): 1,763 to 3,773 s each on 16 vCPUs (AMD EPYC, Intel Xeon).", "r²SCAN+rVV10 relaxation of the products, in VASP, with the learned potential PET-MAD choosing the steps, 6 runs (125 atoms): 172 to 238 s each on 16 vCPUs (AMD EPYC, Intel Xeon).", "single points in r²SCAN+rVV10, then rev-vdW-DF2, then r²SCAN, then PBE0-D3(BJ), in VASP, 22 runs (3 to 125 atoms): 158 to 2,625 s each on 16 vCPUs (AMD EPYC, Intel Xeon).", "r²SCAN+rVV10 vibrations of the reacting atoms, by finite differences, in VASP, 24 runs (122 to 125 atoms): 580 to 1,871 s each on 16 vCPUs (AMD EPYC, Intel Xeon).", "r²SCAN+rVV10 single points with no spin, opposed spins and as a triplet, in VASP, 12 runs (125 atoms): 519 to 1,041 s each on 16 vCPUs (AMD EPYC, Intel Xeon).", "r²SCAN+rVV10 relaxation of the film once the gas is taken out, in VASP, with the learned potential PET-MAD choosing the steps, 6 runs (122 atoms): 275 to 414 s each on 16 vCPUs (AMD EPYC, Intel Xeon).", "r²SCAN+rVV10 relaxation and vibrations of the free gas, in VASP (3 atoms): 507 s on 16 vCPUs (Intel Xeon)."]}